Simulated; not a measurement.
{"formula": "SrZnPdF6", "space_group": "P312", "property": "magnetic ordering temperature, exchange couplings and magnons", "method": {"name": "r²SCAN fit to collinear orders' energies, with a classical Monte Carlo", "program": "The DFT code and UppASD 6.0.2", "known_error": "On insulators in our tests, it came within a quarter of the measured ordering temperature for 8 of 17, and was mostly too high."}, "notes": ["These values belong to the calculated collinear order, which may well not be the real one, and another order would have others.", "The couplings are from the energies of collinear orders, with the relaxed crystal held. 14 runs were made, in cells of up to 36 atoms. The k-meshes have 18 to 48 points.", "The model leaves out anisotropy, which can hold a collinear order against a small gain.", "The Curie–Weiss temperature is much rougher than an ordering temperature, and can have the wrong sign where couplings compete.", "A coupling's neighbours are the number of such pairs that an atom of its first site has, on average.", "With the same couplings, quantum spins S would have mean-field and Curie–Weiss temperatures (S + 1)/S times as large as these classical ones.", "The remaining notes are on the crystal's structure and ground state.", "r²SCAN can choose the wrong magnetic order, or give one to a crystal that really has none."], "caution": "Some of these results are doubtful; see the notes after them.", "values": {"curie_temperature_K": null, "mean_field_temperature_K": null, "curie_weiss_temperature_K": -1.0, "model_keeps_the_order": false, "magnon_bandwidth_meV": null, "mean_spins_with_what_they_induce_μB": {"Pd": 2.0}, "chief_couplings": [{"pair": "Pd–Pd", "distance_Å": 5.19, "neighbours": 2, "J_meV": 0.0}, {"pair": "Pd–Pd", "distance_Å": 5.49, "neighbours": 6, "J_meV": -0.01}, {"pair": "Pd–Pd", "distance_Å": 7.55, "neighbours": 6, "J_meV": -0.03}, {"pair": "Pd–Pd", "distance_Å": 7.55, "neighbours": 6, "J_meV": 0.0}]}, "structure": {"cell": {"a": 5.49, "c": 5.186}, "sites": [["Sr", "1a", 0, 0, 0], ["Zn", "1d", "1/3", "2/3", 0.5], ["Pd", "1f", "2/3", "1/3", 0.5], ["F", "6l", 0.0196, 0.3649, 0.7186]], "relaxed_in": "r²SCAN", "starting_structure": "a calculated one from the Alexandria database"}, "ground_state": {"method": "r²SCAN", "program": "dft", "energy_above_hull_meV_per_atom": 42, "magnetic_order": "ferromagnetic", "kind_of_order_is_decided_in_this_method": false}, "notes_on_the_results": {"notes": ["They are fitted to E = −Σ J e·e over pairs of unit vectors, so a positive J favours parallel spins. There are 4 couplings, out to 7.6 Å, which take in those of longer bonds. The fit misses the energies by 0.00 meV per spin, where those energies span 0.20 meV per spin. One of the orders lies 0.20 meV per spin below the calculated order.", "All of one atom's couplings add up to: Pd −0.27 meV.", "Cooled in UppASD, the model ends in a spiral with a period of about 8.0 Å, 0.23 meV per spin below this order. In that state the Pd–Pd pairs at 5.49 Å that are parallel in this order have a mean cosine of −0.50, and the Pd–Pd pairs at 7.55 Å that are parallel in this order have a mean cosine of −0.29.", "In a classical Monte Carlo (UppASD) the cooled state orders at 0.56 K, against 0.73 K in mean field. Since that state isn't the collinear order that was calculated, neither of its temperatures is given as a value.", "The remaining notes are on the crystal's structure and ground state.", "The magnetic order is undecided, since the lowest states are too close to rank with confidence.", "The gap depends on the order: in r²SCAN and on the same k-points, another state, with opposed spins and no net moment, has a gap that is 0.07 eV wider.", "Without a U, the gap in r²SCAN of a compound with moments on an open d shell can be several times too narrow."]}, "run_times": {"this_property": ["r²SCAN single point, 6 runs (18 atoms, spin-polarised): from 15 s (48 k-points) to 24 s (36 k-points) on 4 vCPUs (AMD EPYC), summing to 2.0 min.", "r²SCAN single point, 8 runs (36 atoms, spin-polarised): from 12 s (18 k-points) to 21 s (20 k-points) on 16 vCPUs (AMD EPYC), summing to 2.0 min.", "UppASD, classical Heisenberg Monte Carlo temperature scan with the model's ground state (1 spin and 10 couplings per cell, supercells of some thousands of spins): 21 s on 16 vCPUs (AMD EPYC).", "Together these used 47 vCPU-minutes."]}}